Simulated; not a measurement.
{"formula": "AuInGa4", "space_group": "C2/m", "property": "Mössbauer parameters", "of": {"nucleus": "197Au"}, "method": {"name": "r²SCAN", "program": "dft", "known_error": "Those of linear gold(I) were 11 to 38% too small, and those of square-planar gold(III) up to 1.9 mm/s off, most of all where the measured one is near zero."}, "notes": ["Spin–orbit coupling is left out, which can move the gradients at and beside Au and In. In our tests it moved some heavy elements' by next to nothing, and Bi's in Bi₂Se₃ by over half.", "The line was fitted to shifts from −1.47 to +2.45 mm/s, so one outside that range may be further off."], "values": {"sites": {"Au": {"isomer_shift_mm_per_s": null, "quadrupole_splitting_mm_per_s": -1.46, "Vzz_1e21_V_per_m2": -13.6, "asymmetry": 0.26, "Vzz_axis": "at 36° to its shortest bond (to Ga)"}}}, "structure": {"cell": {"a": 14.444, "b": 5.345, "c": 6.313, "beta": 106.96}, "sites": [["Au", "4i", 0.1185, 0, 0.3434], ["In", "4i", 0.3105, 0, 0.6635], ["Ga", "4g", 0, 0.2566, 0], ["Ga", "4i", 0.2226, 0, 0.0514], ["Ga", "8j", 0.0984, 0.2569, 0.6928]], "relaxed_in": "r²SCAN", "starting_structure": "a calculated one from the Alexandria database"}, "ground_state": {"method": "r²SCAN", "program": "dft", "energy_above_hull_meV_per_atom": 114, "magnetic_order": "none"}, "notes_on_the_results": {"notes": ["The parameters are for atoms at rest. Velocities are for the γ ray of 77.3 keV. The splitting has the sign of eQVzz, for the ground level's tabulated quadrupole moment Q of +547 mb (Stone, IAEA, INDC(NDS)-0833, 2021).", "At Au the isomer shift comes out as +3.55 mm/s.", "By Löwdin's projections in the DFT code, Au's d orbitals hold 9.54 electrons, and dxy + dx²−y² − (dxz + dyz)/2 − dz² is +0.04, with z along the axis of Vzz. These counts move charge from anions to cations, so they compare only between sites with like neighbours, and to about 0.03 electron. A positive imbalance makes Vzz more positive, but uneven p orbitals, which aren't counted, often outweigh it.", "The isomer shift is against a source in Pt, from the density at the nucleus by a straight line that is fitted to the measured shifts of 12 sites. It misses those by nearly a fifth of their range, so the shift isn't given as a value."]}, "run_times": {"this_property": ["r²SCAN single point with electric field gradients (12 atoms, 800 k-points): 60 s on 4 vCPUs (Intel Xeon).", "r²SCAN single point with electric field gradients on a coarser k-mesh as a check (12 atoms, 420 k-points): 56 s on 4 vCPUs (Intel Xeon).", "r²SCAN single point (12 atoms, 420 k-points): 25 s on 16 vCPUs (AMD EPYC).", "Together these used 14 vCPU-minutes."]}}